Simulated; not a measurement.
{"material": "amorphous Ni₅₁Cu₃₀P₁₉", "nominal_atomic_percent": {"Cu": 30.0, "Ni": 51.0, "P": 19.0}, "how_its_cells_were_made": "The learned potential PET-MAD-S 1.6 cooled 6 melts of about 100 atoms (starting temperature 1500 to 1800 K) at 16 to 20 K/ps, with its pressure corrected to DFT's, to 45% of their starting temperature, and then to 300 K in a few ps. VASP, in r²SCAN at one k-point, without spin, then relaxed each glass's atoms and volume at 0 K. So fast a quench leaves more disorder than a real glass has, and the composition may really crystallise or unmix.", "cell": "Number 4 of 6. One cell's values scatter about the glass's.", "atoms_in_the_cell": {"Cu": 31, "Ni": 52, "P": 19}, "structure": {"method": "A learned potential's quench, relaxed in r²SCAN by VASP.", "cubic_cell_side_angstrom": 10.451, "positions_angstrom": {"Cu": [[6.26, 5.12, 7.76], [7.35, 0.27, 4.61], [5.62, 9.58, 2.55], [3.0, 9.42, 1.52], [6.43, 3.41, 5.91], [7.24, 4.24, 10.01], [8.06, 3.58, 7.82], [1.14, 2.96, 0.5], [2.81, 7.5, 7.47], [6.34, 6.57, 9.7], [4.22, 2.55, 5.2], [7.18, 8.03, 1.1], [1.36, 1.81, 8.38], [8.47, 6.95, 4.42], [4.67, 3.35, 7.64], [3.63, 3.12, 2.75], [4.01, 5.8, 8.67], [3.74, 1.37, 8.58], [6.53, 8.44, 5.17], [6.21, 2.19, 9.13], [5.64, 5.25, 1.43], [7.9, 6.79, 6.87], [6.16, 7.11, 3.04], [7.95, 9.03, 3.11], [4.89, 4.0, 10.0], [2.07, 0.45, 10.3], [8.22, 1.67, 6.32], [1.74, 1.33, 2.29], [5.82, 1.23, 6.95], [2.91, 0.68, 6.35], [2.43, 3.14, 6.75]], "Ni": [[5.83, 2.25, 1.18], [4.66, 9.63, 7.82], [2.53, 7.29, 0.02], [5.39, 7.3, 7.17], [0.55, 5.03, 5.04], [8.68, 8.43, 8.66], [7.82, 2.63, 4.01], [0.24, 5.8, 0.53], [7.77, 0.92, 2.19], [4.84, 7.98, 0.72], [8.69, 9.75, 0.44], [10.28, 10.44, 9.1], [10.39, 7.11, 6.33], [10.34, 3.91, 9.03], [8.52, 9.55, 6.45], [3.3, 0.14, 3.84], [1.5, 8.73, 3.26], [0.63, 8.89, 0.64], [7.67, 3.54, 1.84], [9.76, 7.63, 2.27], [8.15, 5.89, 1.18], [1.5, 2.21, 4.7], [8.78, 1.99, 10.25], [4.73, 0.2, 0.06], [10.07, 10.17, 2.58], [2.65, 3.69, 9.05], [9.87, 8.98, 4.66], [1.56, 5.36, 7.31], [1.58, 8.97, 5.84], [7.78, 0.41, 8.49], [6.36, 9.16, 9.63], [0.27, 0.52, 6.57], [9.83, 2.36, 2.12], [9.65, 1.11, 4.43], [9.65, 5.04, 2.9], [5.81, 3.84, 3.54], [3.98, 5.43, 3.56], [8.57, 4.57, 5.4], [8.78, 5.9, 9.06], [1.37, 3.94, 2.88], [2.34, 6.7, 5.09], [1.62, 6.38, 2.44], [2.85, 4.78, 0.83], [3.82, 7.98, 3.34], [3.92, 8.88, 5.66], [2.08, 9.7, 8.22], [10.33, 3.12, 6.55], [6.36, 5.74, 5.17], [3.45, 2.35, 0.44], [4.03, 5.17, 6.21], [5.57, 1.45, 3.5], [0.5, 7.37, 8.93]], "P": [[4.6, 6.95, 5.1], [0.36, 7.04, 4.11], [1.1, 0.08, 4.39], [3.65, 8.95, 9.58], [7.47, 5.15, 3.34], [6.94, 0.6, 0.19], [5.09, 0.13, 5.16], [10.0, 3.23, 4.23], [9.3, 7.56, 0.1], [0.06, 8.97, 7.44], [9.55, 1.8, 8.14], [9.77, 5.21, 7.21], [4.1, 1.0, 1.97], [2.59, 4.26, 4.76], [3.68, 6.54, 1.74], [10.44, 0.66, 0.75], [9.41, 4.04, 0.65], [1.72, 5.54, 9.44], [6.79, 8.95, 7.55]]}}, "density": {"method": "The volume that VASP's r²SCAN gave after the learned potential's quench.", "known_error": "Against 31 measured amorphous metals it was 3% high on average, and its root-mean-square error in a change was 9%.", "g_per_cm3": 8.16}, "resistivity": {"method": "Calculated by the Kubo–Greenwood formula, in r²SCAN without spin, by our plane-wave PAW DFT code, at 500 eV on a shifted 3×3×3 mesh. The formula's delta function is broadened to a half-width of 0.1 eV at 1/e of its height. The conductivity is averaged over the axes. The structure is VASP's relaxed one, with no thermal motion, so the temperature enters only by the Fermi function. Spin–orbit coupling, localisation beyond the cell, and a real sample's impurities, voids and surfaces are left out.", "known_error": "It narrowly missed our bar on 93 measured amorphous metals with under 40% of Mn, Fe and Co. It was about 10% low on average, and the root-mean-square error of the logarithm was 26% (32% among films), against 53% for one constant. By a split made afterwards, the 71 that are based on transition metals give 21% against 28%, with 83% of clearly different pairs in the right order, where our bar is 85%. All ten that measure over 300 µΩ cm came out at 0.4 to 0.7 of that. Only one of the 93 held nitrogen, and none was a boride or phosphide of an early transition metal.", "at_300_k_microohm_cm": 138.0, "at_other_broadenings_microohm_cm": {"0.05 eV": 159.0, "0.2 eV": 130.0, "0.4 eV": 141.0}, "notes_on_the_results": {"cautions": ["Among the checked alloys that were calculated at 100 to 200 µΩ cm, one constant did as well as this method (22%), so a small difference from another such alloy may not be real."]}}, "density_of_states": {"method": "Our sums over the same levels, in r²SCAN without spin, by our plane-wave PAW DFT code, each broadened by exp(−x²/s²) with s = 0.15 eV, and counting both spins.", "known_error": "It wasn't checked against measurements. A measured Sommerfeld coefficient is larger than the bare one, by the electrons' coupling to vibrations and spins.", "at_the_fermi_level_per_ev_and_atom": 0.48}, "run_times": ["r²SCAN ground state and Kubo–Greenwood sums in our DFT code (102 atoms): 229 s on 16 vCPUs (AMD EPYC)."]}